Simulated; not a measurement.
{"property": "binding energies and charge levels of a defect pair", "host": "4H-SiC", "formula": "SiC", "space_group": "P6_3mc", "defect": "S on a site of C next to S on a site of C", "symbol": "S_C–S_C", "method": "The defects' values and the gaps are calculated by DFT, and not measured. The main ones are the hybrid HSE06's, with r²SCAN's beside them where those were obtained. The program is the DFT code, a plane-wave PAW code, at 420 eV, with one mean-value k-point in each supercell. In every functional the cell is held at r²SCAN's lattice, and the host's sites and the distances between them are r²SCAN's. At each charge r²SCAN relaxed many starts in the small cell (sites, bonds made or broken, spins and random moves), and the best of those in the main cell. HSE06 then relaxed the best few at the charges that might be stable, with further starts where a carrier might settle on one atom. In the main cell the lowest states' energies add r²SCAN's change from that k-point to a 2×2×2 mesh. Charged cells have Kumagai and Oba's correction (Phys. Rev. B 89, 195205), by our own code, with the static permittivity. Band edges are the perfect crystal's in the same functional, a hybrid's from a coarse mesh plus r²SCAN's change to a fine one, and they aren't shifted to the measured gap. As a check of the size, r²SCAN's lowest structures were relaxed again in the large cell. There is no spin–orbit coupling, dispersion term or vibrational energy. Each run's spin is collinear and fixed. Open shells with no net spin were tried only on dangling bonds in a covalent crystal, or where some moments had turned over by themselves. Holes on separate anions were mostly tried only with parallel spins, so their net spin is undecided.", "known_error": "Against 60 measured levels of pairs, most of them in Si and none a deep one in an oxide, this method's HSE06 missed by 0.09 eV on average and by at most 0.42, so close levels or spins may be in the wrong order, and 14 of the 60 came out metastable or at or beyond a band's edge. Against 18 measured binding energies HSE06 missed by 0.21 eV on average and by at most 0.74, nearly always binding too strongly. Other functionals' values weren't checked against measurements. Levels in wide-gap oxides and nitrides are probably less sure, since they move with the share of exact exchange. The large cell moved about 95% of r²SCAN's levels and bindings by 0.09 eV or less, though it tends to move a layered host's further. Searching 61 defects again, with three times the random moves, found a lower state in HSE06 for 5 of them, by 0.2 to 0.5 eV, and at 7 of 183 stable charges.", "definitions": "The two parts are nearest neighbours of their kinds of site, and an interstitial lies beside its partner or on an atom beside it. A binding energy is the separate parts' energy less the pair's, so it's positive where they attract. At a fixed charge the parts share it in the cheapest way that their counted states allow, which may leave a hole (h⁺) or an electron (e⁻) to the crystal. At a given Fermi level each has its own stable charge, and electrons come and go at that level. A neutral defect is the lowest of its neutral state and its charged ones with their carriers given to the crystal, at the band's edge or self-trapped. Each charge has the lowest sites, shape and spin that were found for it, so a level may join states on unlike sites. Levels are thermodynamic. Stable charges, structures and unlabelled values are HSE06's. A level at or just beyond an edge is of a localised state, and may lie inside the real gap, above all where HSE06's is too narrow. Another functional's values are for the same charges, from its own valence band, and may lie outside its own gap. They're left out where no such state was obtained in it, or its lowest isn't counted. A state isn't counted if a carrier has over 30% of its weight spread on the far half of the atoms, so shallow, hydrogen-like levels are missing, and such a donor or acceptor shows as charged across the gap. Nor is one in which the host breaks down at an extreme charge, by joining its anions with more holes than the parts bring or by further atoms leaving their sites, though most that have a milder charge's shape do count, as do most pairs with v_O at +2. Such states weren't searched in full. A state's energy is its cell's less the perfect cell's, with its electrons exchanged at the valence band's top and no reservoir for its atoms. Its nearest atoms are in Å from its middle. An atom's moment is the spin in its share of the cell, which can be a neighbour's dangling bond's. A small v is a vacancy.", "notes_with_values_in_HSE06_unless_they_name_another_method": ["Some of these results are doubtful; see the notes after them."], "band_gap_eV": {"HSE06": 3.14, "r2SCAN": 2.6}, "binding_energies": {"at_fixed_charge": [{"reaction": "S_C(+2) + S_C(+2) → S_C–S_C(+4)", "binding_eV": {"HSE06": -1.84, "r2SCAN": -1.83, "r2SCAN_in_the_large_cell": -1.79}}, {"reaction": "S_C(+1) + S_C(+2) → S_C–S_C(+3)", "binding_eV": {"HSE06": -0.89, "r2SCAN": -0.9, "r2SCAN_in_the_large_cell": -0.87}}, {"reaction": "S_C(+1) + S_C(+1) → S_C–S_C(+2)", "binding_eV": {"HSE06": -0.2, "r2SCAN": -0.31, "r2SCAN_in_the_large_cell": -0.27}}, {"reaction": "S_C(0) + S_C(+1) → S_C–S_C(+1)", "binding_eV": {"HSE06": 0.05, "r2SCAN": 0.01, "r2SCAN_in_the_large_cell": 0.07}}, {"reaction": "S_C(0) + S_C(0) → S_C–S_C(0)", "binding_eV": {"HSE06": 0.09, "r2SCAN": 0.06, "r2SCAN_in_the_large_cell": 0.13}}], "by_fermi_level_in_HSE06": [{"fermi_level": "the valence band's top", "reaction": "S_C(+2) + S_C(+2) → S_C–S_C(+4)", "binding_eV": {"HSE06": -1.84}}, {"fermi_level": "mid-gap", "reaction": "S_C(+2) + S_C(+2) → S_C–S_C(+4)", "binding_eV": {"HSE06": -1.84}}, {"fermi_level": "the conduction band's bottom", "reaction": "S_C(0) + S_C(0) → S_C–S_C(0)", "binding_eV": {"HSE06": 0.09}}], "between_neutral_defects_in_HSE06": {"binding_eV": {"HSE06": 0.09}, "with_their_carriers_in_the_crystal": []}, "further_apart_in_r2SCAN": {"charge": 4, "about": "Some pairings beyond nearest neighbours, on the nearest pair's kinds of site, each relaxed once at its spin, with no search. A negative energy means that it's bound more strongly.", "pairings": [{"sites_apart_Å": 4.35, "energy_above_the_nearest_pair_eV": {"r2SCAN": -0.56}}, {"sites_apart_Å": 4.35, "energy_above_the_nearest_pair_eV": {"r2SCAN": -0.47}}, {"sites_apart_Å": 4.36, "energy_above_the_nearest_pair_eV": {"r2SCAN": -0.6}}, {"sites_apart_Å": 4.36, "energy_above_the_nearest_pair_eV": {"r2SCAN": -0.58}}, {"sites_apart_Å": 4.36, "energy_above_the_nearest_pair_eV": {"r2SCAN": -0.51}}]}}, "stable_charges_in_HSE06": [4, 3, 2, 1, 0], "charge_transition_levels": [{"transition": "(+4/+3)", "above_valence_band_eV": {"HSE06": 1.62, "r2SCAN": 1.15, "r2SCAN_in_the_large_cell": 1.16}, "below_conduction_band_in_HSE06_eV": 1.52}, {"transition": "(+3/+2)", "above_valence_band_eV": {"HSE06": 1.88, "r2SCAN": 1.48, "r2SCAN_in_the_large_cell": 1.48}, "below_conduction_band_in_HSE06_eV": 1.26}, {"transition": "(+2/+1)", "above_valence_band_eV": {"HSE06": 2.52, "r2SCAN": 2.03, "r2SCAN_in_the_large_cell": 2.0}, "below_conduction_band_in_HSE06_eV": 0.62}, {"transition": "(+1/0)", "above_valence_band_eV": {"HSE06": 2.72, "r2SCAN": 2.3, "r2SCAN_in_the_large_cell": 2.28}, "below_conduction_band_in_HSE06_eV": 0.42}], "parts_alone": {"S_C": {"stable_charges_in_HSE06": [2, 1, 0], "charge_transition_levels": [{"transition": "(+2/+1)", "above_valence_band_eV": {"HSE06": 2.57, "r2SCAN": 2.08, "r2SCAN_in_the_large_cell": 2.08}, "below_conduction_band_in_HSE06_eV": 0.57}, {"transition": "(+1/0)", "above_valence_band_eV": {"HSE06": 2.77, "r2SCAN": 2.35, "r2SCAN_in_the_large_cell": 2.34}, "below_conduction_band_in_HSE06_eV": 0.37}]}}, "states": [{"method": "HSE06, with r²SCAN's change to the finer mesh in its energy", "charge": 4, "stable_for_fermi_levels_eV": [0.0, 1.62], "net_spin_μB": 0, "structure": "One S lies on a 4-fold site of C, with 4 Si at 2.16 to 2.20 Å. One S lies on a 4-fold site of C, with 4 Si at 2.14 to 2.22 Å. Those two atoms are 3.16 Å apart.", "energy_eV": {"HSE06": -1303.677}, "of_which_Kumagai_Oba_correction_eV": 3.158, "nearest_atoms": ["S 0.00 0.90 1.30", "S 0.00 -0.90 -1.30", "Si 0.00 1.19 -0.84", "Si -1.79 1.93 2.02", "Si 1.79 -1.91 -0.52", "Si -1.79 -1.92 -0.53", "Si 1.80 1.94 2.02", "Si 0.00 -1.18 2.00", "Si 0.00 -0.88 -3.52"], "next_state_found": {"method": "HSE06, with r²SCAN's change to the finer mesh in its energy", "higher_by_eV": {"HSE06": 0.02}, "net_spin_μB": 0, "structure": "One S lies on a 4-fold site of C, with 4 Si at 2.14 to 2.21 Å. One S lies on a 4-fold site of C, with 4 Si at 2.15 to 2.21 Å. Those two atoms are 3.12 Å apart."}}, {"method": "HSE06, with r²SCAN's change to the finer mesh in its energy", "charge": 3, "stable_for_fermi_levels_eV": [1.62, 1.88], "net_spin_μB": 1, "structure": "One S lies on a 4-fold site of C, with 4 Si at 2.18 to 2.31 Å. One S lies on a 4-fold site of C, with 4 Si at 2.11 to 2.19 Å. Those two atoms are 3.09 Å apart. Its largest moments, in μB, are 0.29 on Si.", "energy_eV": {"HSE06": -1302.054}, "of_which_Kumagai_Oba_correction_eV": 1.895, "nearest_atoms": ["S 0.00 -0.86 -1.28", "S 0.00 0.86 1.28", "Si 0.00 1.39 -0.76", "Si -1.79 1.89 1.99", "Si 1.75 -1.93 -0.55", "Si 0.00 -1.21 2.00", "Si -1.76 -1.93 -0.55", "Si 1.79 1.89 1.99", "Si 0.00 -0.91 -3.48"], "next_state_found": {"method": "HSE06, with r²SCAN's change to the finer mesh in its energy", "higher_by_eV": {"HSE06": 0.11}, "net_spin_μB": 1, "structure": "One S lies on a 4-fold site of C, with 4 Si at 2.18 to 2.33 Å. One S lies on a 4-fold site of C, with 4 Si at 2.13 to 2.19 Å. Those two atoms are 3.05 Å apart. Its largest moments, in μB, are 0.31 on Si."}}, {"method": "HSE06, with r²SCAN's change to the finer mesh in its energy", "charge": 2, "stable_for_fermi_levels_eV": [1.88, 2.52], "net_spin_μB": 0, "structure": "One S lies on a 4-fold site of C, with 4 Si at 2.16 to 2.54 Å. One S lies on a 4-fold site of C, with 4 Si at 2.10 to 2.18 Å. Those two atoms are 3.05 Å apart. Of the host's other atoms, these have drawn together: Si–Si from 3.08 to 2.43 Å and Si–Si from 3.08 to 2.44 Å.", "energy_eV": {"HSE06": -1300.17}, "of_which_Kumagai_Oba_correction_eV": 0.948, "nearest_atoms": ["S 0.00 -0.84 -1.27", "S 0.00 0.84 1.27", "Si 0.00 1.63 -0.68", "Si 1.73 -1.93 -0.57", "Si -1.73 -1.93 -0.57", "Si -1.77 1.88 1.99", "Si 0.00 -1.21 2.00", "Si 0.00 -0.93 -3.44", "Si 1.78 1.88 1.99"], "next_state_found": {"method": "HSE06", "higher_by_eV": {"HSE06": 0.56}, "net_spin_μB": 0, "structure": "One S lies on a 4-fold site of C, with 4 Si at 2.12 to 2.52 Å. One S lies on a 4-fold site of C, with 4 Si at 2.15 to 2.21 Å. Those two atoms are 3.11 Å apart. Of the host's other atoms, these have drawn together: Si–Si from 3.08 to 2.52 Å, Si–Si from 3.08 to 2.48 Å and Si–Si from 3.08 to 2.52 Å."}}, {"method": "HSE06, with r²SCAN's change to the finer mesh in its energy", "charge": 1, "stable_for_fermi_levels_eV": [2.52, 2.72], "net_spin_μB": 1, "structure": "One S lies on a 4-fold site of C, with 4 Si at 2.17 to 2.55 Å. One S lies on a 4-fold site of C, with 4 Si at 2.11 to 2.29 Å. Those two atoms are 3.03 Å apart. Of the host's other atoms, these have drawn together: Si–Si from 3.08 to 2.43 Å and Si–Si from 3.08 to 2.44 Å. Its largest moments, in μB, are 0.24 on Si.", "energy_eV": {"HSE06": -1297.648}, "of_which_Kumagai_Oba_correction_eV": 0.328, "nearest_atoms": ["S 0.00 -0.81 -1.28", "S 0.00 0.81 1.28", "Si 0.00 1.66 -0.66", "Si 1.74 -1.90 -0.58", "Si -1.74 -1.89 -0.58", "Si 0.00 -0.89 -3.45", "Si -1.76 1.91 1.97", "Si 1.76 1.91 1.96", "Si 0.00 -1.35 2.04"], "next_state_found": {"method": "HSE06, with r²SCAN's change to the finer mesh in its energy", "higher_by_eV": {"HSE06": 0.16}, "net_spin_μB": 1, "structure": "One S lies on a 4-fold site of C, with 4 Si at 2.13 to 2.27 Å. One S lies on a 4-fold site of C, with 4 Si at 2.16 to 2.62 Å. Those two atoms are 3.02 Å apart. Of the host's other atoms, these have drawn together: Si–Si from 3.08 to 2.43 Å and Si–Si from 3.08 to 2.54 Å. Its largest moments, in μB, are 0.29 on Si."}}, {"method": "HSE06, with r²SCAN's change to the finer mesh in its energy", "charge": 0, "stable_for_fermi_levels_eV": [2.72, 3.14], "net_spin_μB": 0, "structure": "One S lies on a 4-fold site of C, with 4 Si at 2.17 to 2.56 Å. One S lies on a 4-fold site of C, with 4 Si at 2.12 to 2.44 Å. Those two atoms are 3.02 Å apart. Of the host's other atoms, these have drawn together: Si–Si from 3.08 to 2.54 Å, Si–Si from 3.08 to 2.52 Å, Si–Si from 3.08 to 2.53 Å, Si–Si from 3.08 to 2.42 Å and Si–Si from 3.08 to 2.43 Å.", "energy_eV": {"HSE06": -1294.926}, "of_which_Kumagai_Oba_correction_eV": 0, "nearest_atoms": ["S 0.01 -0.79 -1.29", "S -0.01 0.79 1.29", "Si 0.00 1.68 -0.64", "Si 0.00 -0.87 -3.45", "Si 1.75 -1.88 -0.59", "Si -1.74 -1.88 -0.59", "Si -1.74 1.92 1.95", "Si 1.74 1.92 1.95", "Si 0.00 -1.51 2.10"], "next_state_found": {"method": "HSE06, with r²SCAN's change to the finer mesh in its energy", "higher_by_eV": {"HSE06": 0.04}, "net_spin_μB": 0, "structure": "One S lies on a 4-fold site of C, with 4 Si at 2.15 to 2.58 Å. One S lies on a 4-fold site of C, with 4 Si at 2.12 to 2.46 Å. Those two atoms are 3.03 Å apart. Of the host's other atoms, these have drawn together: Si–Si from 3.08 to 2.50 Å, Si–Si from 3.08 to 2.51 Å, Si–Si from 3.08 to 2.50 Å, Si–Si from 3.08 to 2.44 Å and Si–Si from 3.08 to 2.48 Å."}}, {"method": "HSE06, with r²SCAN's change to the finer mesh in its energy", "charge": -1, "stable_for_fermi_levels_eV": null, "net_spin_μB": 1, "structure": "One S lies on a 4-fold site of C, with 4 Si at 2.15 to 2.57 Å. One S lies on a 4-fold site of C, with 4 Si at 2.11 to 2.45 Å. Those two atoms are 3.03 Å apart. Of the host's other atoms, these have drawn together: Si–Si from 3.08 to 2.45 Å, Si–Si from 3.08 to 2.47 Å, Si–Si from 3.08 to 2.53 Å, Si–Si from 3.08 to 2.52 Å and Si–Si from 3.08 to 2.50 Å. Its largest moments, in μB, are 0.20 on Si.", "energy_eV": {"HSE06": -1291.585}, "of_which_Kumagai_Oba_correction_eV": -0.049}, {"method": "HSE06, with r²SCAN's change to the finer mesh in its energy", "charge": -2, "stable_for_fermi_levels_eV": null, "net_spin_μB": 0, "structure": "One S lies on a 4-fold site of C, with 4 Si at 2.14 to 2.57 Å. One S lies on a 4-fold site of C, with 4 Si at 2.09 to 2.43 Å. Those two atoms are 3.04 Å apart. Of the host's other atoms, these have drawn together: Si–Si from 3.08 to 2.54 Å, Si–Si from 3.08 to 2.55 Å, Si–Si from 3.08 to 2.55 Å, Si–Si from 3.08 to 2.45 Å and Si–Si from 3.08 to 2.48 Å, and 3 more pairs.", "energy_eV": {"HSE06": -1288.163}, "of_which_Kumagai_Oba_correction_eV": 0.175}], "search": {"charges_tried": [-2, -1, 0, 1, 2, 3, 4, 5, 6], "r2SCAN_relaxations_in_the_small_cell": 458, "r2SCAN_relaxations_in_the_main_cell": 51, "HSE06_relaxations": 28}, "host_crystal": {"lattice": "relaxed in r²SCAN", "primitive_cell_Å": ["3.0775 0.0000 0.0000", "-1.5388 2.6652 0.0000", "0.0000 0.0000 10.0765"], "atoms_Å": ["Si 0.0000 0.0000 10.0762", "Si 0.0000 0.0000 5.0380", "Si 0.0000 1.7768 2.5194", "Si 1.5388 0.8884 7.5577", "C 0.0000 0.0000 1.8885", "C 0.0000 0.0000 6.9268", "C 0.0000 1.7768 4.4143", "C 1.5388 0.8884 9.4526"], "static_permittivity_in_r2SCAN_xx_yy_zz": [9.7, 9.7, 10.4], "supercells": {"small": {"atoms": 96, "nearest_image_Å": 10.7}, "main": {"atoms": 160, "nearest_image_Å": 12.3, "matrix": [[0, 4, 0], [2, -1, -1], [-5, -2, 0]], "k_point": [0.188, 0.145, 0.25]}, "large": {"atoms": 320, "nearest_image_Å": 15.9}}}, "notes_on_the_results": {"notes_with_values_in_HSE06_unless_they_name_another_method": ["S_C–S_C(+4) has a charge correction of 3.2 eV, so its energy is less sure."]}, "run_times": ["search of many r²SCAN relaxations, four at a time, in the small cell, 11 runs (96 atoms): 485 to 1,917 s each on 16 vCPUs (AMD EPYC, Intel Xeon).", "r²SCAN relaxation, in the main cell, 59 runs: 28 to 282 s each on 8 vCPUs (AMD EPYC, Intel Xeon).", "HSE06 band edges, in the primitive cell (8 atoms): 8 s on 32 vCPUs (AMD EPYC).", "r²SCAN band edges, in the primitive cell, 2 runs (8 atoms): 6 to 10 s each on 32 vCPUs (AMD EPYC).", "HSE06 relaxation, in the main cell, 29 runs: 5 to 12 s each on one H100.", "r²SCAN single point, in the main cell on 2×2×2 k-points, 45 runs: 28 to 99 s each on 16 vCPUs (AMD EPYC, Intel Xeon).", "r²SCAN single point, in the main cell, 17 runs: 19 to 50 s each on 8 vCPUs (AMD EPYC, Intel Xeon).", "r²SCAN relaxation, in the large cell: 31 s on 32 vCPUs (AMD EPYC).", "r²SCAN relaxation, in the large cell, 6 runs: 4 to 8 s each on one H100."]}